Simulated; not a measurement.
{"material": "amorphous Al₅₄Si₃₆La₁₀ oxide", "family": "amorphous high-κ oxides", "design": {"base": "Al", "second": "Si", "second_percent": 36, "third": "La", "third_percent": 10, "fourth": null, "fourth_percent": 0, "nitrogen": 0}, "nominal_atomic_percent": {"Al": 20.15, "La": 3.73, "O": 62.69, "Si": 13.43}, "method": "One cell of this glass, which learned potentials quenched from the melt and DFT then relaxed. One cell's values scatter about the glass's. Springs kept the hot anions from pairing. So fast a quench leaves more disorder than a real glass has, and the composition may really crystallise or unmix. VASP then calculated the cells in r²SCAN+rVV10 at one k-point, without spin. A cell counts as relaxed if no force is over 0.15 eV/Å. A learned potential proposes how the ions follow a strain or a field, and directions in which it slides are pinned. That can leave one cell's modulus a fifth too high. The moduli are Voigt's averages, an upper bound. Neighbours are counted within 1.32 times the cation's usual distance to its three nearest anions, and their means are over the cations. The mean bond length averages each kind of bond's median. The formation energy is from the elements' crystals and molecules, whose runs had their own cutoff and k-meshes, with no correction. The electrons' responses are plain r²SCAN's. The spectrum is of independent electrons on a finer mesh, with the empty bands raised by HSE06's shift. Tauc's line is fitted where α is 30,000 to 200,000 per cm, and no gap is given where it ends well below the cells' lowest transitions. The index is at 633 nm, from ε∞ in a finite field, with that spectrum's dispersion.", "check_against_measurements": {"summary": "Against measurements on dense films and bulk glasses of oxides and oxynitrides, this method's mean error, and its root-mean-square error in a change, were: density 1% low and 5% (45 cases); Young's modulus 18% low and 21% (29 cases); index 1% high and 3% (34 cases); dielectric constant κ 3% low and 37% (76 cases); Tauc gap 13% low and 23% (31 cases, and 1 with no value). Over amorphous materials of all sorts, they were 1% high and 2% for 50 bond lengths, and 1% high and 13% for 53 coordination numbers. No formation energy or thermal conductivity was compared.", "properties": {"density": {"bar": "met", "least_change_taken_as_resolved": "12%"}, "Young's modulus": {"bar": "missed, with an error in a change of 21% (23% among films), against a bar of 11% and 64% for predicting no change", "least_change_taken_as_resolved": "26%"}, "refractive index": {"bar": "missed, with an error in a change of 4.1% among films, against a bar of 3.5% and 19% for predicting no change", "least_change_taken_as_resolved": "7%"}, "dielectric constant κ": {"bar": "missed, with an error in a change of 37% (45% among films), against a bar of 15% and 90% for predicting no change", "least_change_taken_as_resolved": "57%"}, "Tauc gap": {"bar": "missed, with an error in a change of 23%, against a bar of 9% and 39% for predicting no change", "least_change_taken_as_resolved": "26%"}, "mean bond length": {"bar": "missed, with an error in a change of 2.7% among films, against a bar of 2% and 22% for predicting no change", "least_change_taken_as_resolved": "4%"}, "mean coordination number": {"bar": "missed, with an error in a change of 13% (15% among films), against a bar of 10% and 69% for predicting no change", "least_change_taken_as_resolved": "17%"}}}, "atoms_in_the_cell": {"Al": 20, "La": 4, "O": 62, "Si": 13}, "density_g_per_cm3": 3.177, "youngs_modulus_gpa": 93.924, "mean_coordination": 4.514, "mean_bond_length_angstrom": 1.862, "formation_energy_ev_per_atom": -3.192, "static_dielectric_constant": 8.11, "refractive_index": 1.63, "tauc_gap_ev": 6.657, "bulk_modulus_gpa": 60.562, "shear_modulus_gpa": 37.826, "electronic_dielectric_constant": 2.625, "hse06_gap_between_levels_at_gamma_ev": 5.762, "failures": [], "structure_from_the_learned_potential": {"cubic_cell_side_angstrom": 10.884, "positions_angstrom": {"Al": [[8.513, 7.403, 9.431], [2.532, 7.37, 9.567], [1.337, 8.324, 7.234], [6.692, 1.708, 9.272], [1.364, 3.144, 8.229], [9.718, 6.301, 6.484], [9.522, 3.167, 8.297], [0.207, 0.364, 8.724], [10.849, 6.082, 9.417], [3.727, 2.365, 9.412], [4.698, 8.618, 7.549], [5.043, 5.306, 0.464], [6.574, 1.502, 1.703], [10.573, 0.598, 3.628], [1.158, 7.335, 4.787], [2.702, 0.064, 7.66], [6.031, 9.795, 1.919], [2.171, 2.115, 5.012], [8.624, 6.48, 1.06], [2.42, 10.295, 4.795]], "La": [[9.071, 0.051, 0.511], [10.223, 3.539, 2.31], [8.102, 8.945, 4.72], [5.333, 1.17, 6.347]], "O": [[3.803, 1.508, 10.852], [1.987, 8.755, 5.497], [6.973, 0.394, 8.12], [7.166, 1.48, 5.175], [10.512, 4.823, 6.0], [0.868, 7.38, 8.633], [8.968, 8.072, 2.004], [0.26, 9.268, 1.231], [2.469, 1.569, 8.457], [6.754, 1.022, 10.838], [10.863, 7.599, 6.133], [8.218, 9.101, 9.421], [1.127, 3.396, 4.199], [9.378, 0.226, 8.856], [0.008, 2.02, 8.196], [5.744, 8.921, 0.482], [1.163, 10.082, 7.761], [5.574, 6.129, 1.893], [5.431, 8.576, 5.906], [8.439, 9.551, 6.782], [4.284, 10.309, 7.738], [8.565, 2.932, 6.878], [6.269, 4.155, 10.814], [3.935, 9.878, 4.112], [2.394, 8.836, 10.499], [5.003, 0.339, 1.918], [9.183, 6.426, 8.147], [6.305, 5.576, 4.314], [4.012, 4.604, 3.404], [1.829, 3.393, 6.509], [3.115, 7.87, 7.891], [3.942, 2.467, 4.778], [8.352, 3.823, 4.426], [2.573, 3.767, 9.416], [0.482, 7.46, 3.205], [10.327, 1.236, 2.039], [8.064, 2.604, 1.329], [7.459, 10.827, 2.215], [8.163, 2.908, 9.515], [1.885, 5.816, 5.148], [5.236, 2.373, 8.523], [6.118, 8.807, 3.401], [9.805, 6.972, 10.59], [8.487, 6.505, 5.205], [1.668, 5.964, 10.377], [2.437, 10.684, 1.484], [0.692, 0.078, 10.364], [8.902, 4.787, 0.363], [5.882, 8.138, 8.714], [3.176, 2.165, 2.428], [9.722, 1.626, 4.741], [2.776, 0.662, 6.022], [10.833, 4.38, 8.743], [7.227, 6.904, 10.618], [4.498, 6.723, 10.326], [1.368, 0.644, 4.122], [0.941, 3.795, 0.762], [8.517, 5.631, 2.678], [10.116, 9.746, 3.611], [3.575, 4.462, 0.716], [5.756, 2.724, 2.693], [4.189, 7.149, 3.972]], "Si": [[10.441, 8.549, 2.491], [4.298, 3.018, 3.27], [1.091, 4.463, 5.449], [1.527, 9.909, 0.395], [8.454, 2.434, 5.347], [3.572, 0.948, 1.426], [8.194, 10.201, 8.22], [7.787, 3.672, 0.108], [2.156, 4.483, 0.012], [5.01, 5.864, 3.362], [5.797, 7.763, 10.28], [7.898, 5.368, 4.144], [4.827, 8.576, 4.393]]}}, "structure_relaxed_by_dft": {"cubic_cell_side_angstrom": 10.863, "positions_angstrom": {"Al": [[8.484, 7.385, 9.411], [2.532, 7.352, 9.539], [1.335, 8.311, 7.218], [6.68, 1.698, 9.264], [1.353, 3.144, 8.217], [9.692, 6.299, 6.467], [9.494, 3.169, 8.277], [0.224, 0.375, 8.708], [10.831, 6.071, 9.412], [3.712, 2.356, 9.399], [4.7, 8.609, 7.524], [5.031, 5.289, 0.457], [6.577, 1.506, 1.717], [10.567, 0.597, 3.613], [1.173, 7.322, 4.777], [2.709, 0.059, 7.649], [6.027, 9.777, 1.905], [2.163, 2.113, 5.011], [8.6, 6.468, 1.061], [2.424, 10.285, 4.786]], "La": [[9.062, 0.02, 0.51], [10.198, 3.523, 2.315], [8.082, 8.967, 4.702], [5.323, 1.208, 6.339]], "O": [[3.78, 1.478, 10.825], [1.993, 8.746, 5.484], [6.963, 0.394, 8.107], [7.17, 1.414, 5.14], [10.481, 4.817, 5.975], [0.87, 7.357, 8.613], [8.942, 8.059, 1.997], [0.266, 9.235, 1.223], [2.451, 1.562, 8.445], [6.743, 1.022, 10.832], [10.853, 7.582, 6.118], [8.19, 9.085, 9.419], [1.126, 3.397, 4.185], [9.374, 0.218, 8.854], [10.859, 2.024, 8.173], [5.717, 8.914, 0.467], [1.165, 10.065, 7.745], [5.547, 6.123, 1.885], [5.431, 8.578, 5.883], [8.442, 9.523, 6.777], [4.297, 10.3, 7.723], [8.53, 2.897, 6.869], [6.258, 4.145, 10.793], [3.932, 9.875, 4.088], [2.404, 8.815, 10.478], [5.005, 0.345, 1.928], [9.147, 6.415, 8.125], [6.272, 5.563, 4.31], [3.976, 4.605, 3.395], [1.822, 3.381, 6.498], [3.116, 7.865, 7.868], [3.932, 2.47, 4.767], [8.306, 3.807, 4.43], [2.564, 3.759, 9.399], [0.476, 7.425, 3.198], [10.317, 1.226, 2.025], [8.05, 2.609, 1.345], [7.456, 10.802, 2.227], [8.153, 2.89, 9.503], [1.897, 5.808, 5.157], [5.226, 2.372, 8.521], [6.112, 8.782, 3.379], [9.779, 6.965, 10.571], [8.466, 6.498, 5.187], [1.668, 5.958, 10.364], [2.437, 10.644, 1.507], [0.706, 0.084, 10.348], [8.893, 4.782, 0.359], [5.883, 8.11, 8.683], [3.161, 2.162, 2.415], [9.724, 1.633, 4.723], [2.782, 0.665, 6.016], [10.809, 4.379, 8.726], [7.203, 6.89, 10.606], [4.479, 6.702, 10.294], [1.372, 0.651, 4.119], [0.926, 3.784, 0.753], [8.49, 5.615, 2.672], [10.108, 9.729, 3.598], [3.569, 4.439, 0.721], [5.744, 2.734, 2.685], [4.162, 7.15, 3.959]], "Si": [[10.421, 8.522, 2.484], [4.278, 3.021, 3.255], [1.09, 4.458, 5.44], [1.533, 9.885, 0.396], [8.436, 2.409, 5.331], [3.567, 0.936, 1.429], [8.184, 10.182, 8.211], [7.778, 3.663, 0.111], [2.149, 4.472, 0.016], [4.98, 5.859, 3.355], [5.778, 7.747, 10.252], [7.867, 5.358, 4.14], [4.82, 8.57, 4.374]]}}, "run_times": ["melt and quench on the learned potential PET-MAD-S 1.6 (with VASP's single points, to correct its pressure), 6 runs (99 to 102 atoms): 6,544 to 6,949 s each on 4 vCPUs (AMD EPYC).", "r²SCAN+rVV10 relaxation in VASP, 6 runs (99 to 102 atoms): 292 to 784 s each on 16 vCPUs (AMD EPYC).", "r²SCAN response to a field in VASP, 4 runs (99 to 102 atoms): 808 to 1,829 s each on 16 vCPUs (AMD EPYC, Intel Xeon).", "r²SCAN+rVV10 force constants in VASP, 4 runs (99 to 102 atoms): 543 to 954 s each on 16 vCPUs (AMD EPYC, Intel Xeon).", "r²SCAN+rVV10 elastic constants in VASP, 6 runs (99 to 102 atoms): 936 to 1,647 s each on 16 vCPUs (AMD EPYC, Intel Xeon).", "HSE06 levels in VASP, 4 runs (99 to 102 atoms): 123 to 182 s each on 16 vCPUs (AMD EPYC).", "r²SCAN optical spectrum in VASP, 4 runs (99 to 102 atoms): 566 to 955 s each on 16 vCPUs (AMD EPYC, Intel Xeon).", "r²SCAN response to a field in VASP (again, by damped steps, as the Born charges had missed their sum rule) (102 atoms): 2,809 s on 16 vCPUs (AMD EPYC)."]}